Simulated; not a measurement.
{"formula": "Ta4IrC2", "space_group": "Cmcm", "property": "plasma frequency and Fermi velocity", "method": {"name": "r²SCAN", "program": "The DFT code and BoltzTraP2 26.3.1", "known_error": "In our tests on 28 metals, its plasma frequencies missed the measured ones by 13% in the median and were mostly too high, most of all in the magnets Fe and FeSn, at 1.7 and 2.6 times the measured."}, "notes": ["BoltzTraP2 interpolated the bands from 218 irreducible k-points. The sums over the Fermi surface are at 300 K, without spin–orbit coupling. The plasma frequency is Drude's, unscreened. All electrons are taken to have one mean free path λ, which isn't calculated. Correlations that make electrons heavier are left out."], "values": {"plasma_frequency_eV": 3.66, "rms_fermi_velocity_1e5_m_per_s": 3.8, "resistivity_times_mean_free_path_1e-16_ohm_m2": 15.0, "lowest_plasma_frequency_eV": 2.95, "highest_plasma_frequency_eV": 4.57, "resistivity_times_mean_free_path_along_best_axis_1e-16_ohm_m2": 9.94, "resistivity_times_mean_free_path_along_worst_axis_1e-16_ohm_m2": 22.9}, "structure": {"cell": {"a": 3.169, "b": 10.823, "c": 11.343}, "sites": [["Ta", "4a", 0, 0, 0], ["Ta", "4c", 0, 0.4149, 0.25], ["Ta", "8f", 0, 0.2654, 0.6064], ["Ir", "4c", 0, 0.1056, 0.25], ["C", "8f", 0, 0.3659, 0.0608]], "relaxed_in": "r²SCAN", "starting_structure": "a calculated one from the Alexandria database"}, "ground_state": {"method": "r²SCAN", "program": "dft", "energy_above_hull_meV_per_atom": 62, "magnetic_order": "none"}, "notes_on_the_results": {"notes": ["The plasma frequency is 4.57 eV along a, 3.24 along b and 2.95 along c, with a root mean square of 3.66. On their own k-mesh, these sums have 0.49 states per eV and atom at the Fermi level.", "The resistivity times λ is 9.94 × 10⁻¹⁶ Ω m² along a, 18.0 along b and 22.9 along c, with a harmonic mean of 15.0."]}, "run_times": {"this_property": ["r²SCAN single point with band energies, 3 runs (14 atoms, 240 k-points): from 11 s (bands at 96 k-points) to 23 s (bands at 320 k-points) on 16 vCPUs, summing to 45 s.", "BoltzTraP2, band interpolation and Boltzmann transport, 2 runs (14 atoms, 8 bands): 6 s (96 irreducible k-points) and 7 s (218 irreducible k-points) on 4 vCPUs (Intel Xeon).", "Together these used 13 vCPU-minutes."]}}